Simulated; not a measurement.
{"formula": "RbLi2(OH)3", "space_group": "P2_1/m", "property": "electric field gradients and quadrupole couplings", "method": {"name": "r²SCAN", "program": "dft", "known_error": "In our tests on 74 crystals, 83 quadrupole couplings of various elements lay typically 10% from the measured ones, and within 25% four times in five, though small ones can be far off."}, "notes": ["The gradients are for atoms at rest. Vzz is the tensor's principal value of largest size. A coupling is the size of eQVzz/h, for the isotope's tabulated quadrupole moment Q (Stone, IAEA, INDC(NDS)-0833, 2021). A site's number counts its element's sites in the structure's order.", "Our tests had no ²H. Where water or a CH₃, NH₃ or NH₄ group turns, a measured coupling is an average, and can be far smaller.", "The remaining notes are on the crystal's structure and ground state.", "The gap in r²SCAN is typically 20 to 30% too narrow, by our tests."], "caution": "Some of these results are doubtful; see the notes after them.", "values": {"sites": {"Rb": {"Vzz_1e21_V_per_m2": 0.97, "asymmetry": 0.48, "isotope": "87Rb", "quadrupole_coupling_size_MHz": 3.12, "highest_NQR_line_MHz": 1.62}, "Li": {"Vzz_1e21_V_per_m2": 0.12, "asymmetry": 0.98, "isotope": "7Li", "quadrupole_coupling_size_MHz": 0.116, "highest_NQR_line_MHz": 0.067}, "O1": {"Vzz_1e21_V_per_m2": 12.4, "asymmetry": 0.1, "isotope": "17O", "quadrupole_coupling_size_MHz": 7.7, "highest_NQR_line_MHz": 2.31}, "O2": {"Vzz_1e21_V_per_m2": 12.8, "asymmetry": 0.02, "isotope": "17O", "quadrupole_coupling_size_MHz": 7.9, "highest_NQR_line_MHz": 2.37}, "O3": {"Vzz_1e21_V_per_m2": 13.6, "asymmetry": 0.02, "isotope": "17O", "quadrupole_coupling_size_MHz": 8.39, "highest_NQR_line_MHz": 2.52}, "H1": {"Vzz_1e21_V_per_m2": 4.52, "asymmetry": 0.02, "isotope": "2H", "quadrupole_coupling_size_MHz": 0.312, "highest_NQR_line_MHz": 0.236}, "H2": {"Vzz_1e21_V_per_m2": 4.16, "asymmetry": 0.0, "isotope": "2H", "quadrupole_coupling_size_MHz": 0.287, "highest_NQR_line_MHz": 0.216}, "H3": {"Vzz_1e21_V_per_m2": 4.02, "asymmetry": 0.0, "isotope": "2H", "quadrupole_coupling_size_MHz": 0.278, "highest_NQR_line_MHz": 0.209}}}, "structure": {"cell": {"a": 5.885, "b": 5.179, "c": 6.115, "beta": 103.21}, "sites": [["Rb", "2e", 0.1582, 0.25, 0.2776], ["Li", "4f", 0.3486, 0.0042, 0.8163], ["O", "2e", 0.099, 0.25, 0.7961], ["O", "2e", 0.6106, 0.25, 0.923], ["O", "2e", 0.6824, 0.25, 0.4149], ["H", "2e", 0.6198, 0.25, 0.547], ["H", "2e", 0.7636, 0.25, 0.8896], ["H", "2e", 0.9788, 0.25, 0.6581]], "relaxed_in": "r²SCAN", "starting_structure": "a guess, made by putting other elements into another crystal's structure, and relaxing or resizing it with learned potentials"}, "ground_state": {"method": "r²SCAN", "program": "dft", "energy_above_hull_meV_per_atom": 0, "magnetic_order": "none"}, "notes_on_the_results": {"notes": ["Where the asymmetry is near 1, Vzz's sign and axis say little."]}, "run_times": {"this_property": ["r²SCAN single point with electric field gradients (18 atoms, 224 k-points): 4 s on 16 vCPUs (Intel Xeon)."]}}